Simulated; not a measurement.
{"formula": "IrSbP", "space_group": "P2_1/c", "property": "self-trapping of a carrier as a small polaron", "of": {"carrier": "electron"}, "method": {"name": "r²SCAN supercell at one k-point, searched from several distortions in PBEsol, with the carrier's self-interaction avoided by taking its energy from an orbital of the distorted, neutral cell and its forces from a run with a twentieth of it", "program": "VASP 6.6.1, with our DFT code for the permittivities", "known_error": "In 34 cases in oxides and halides, of which only three were free holes, it agreed with measurement on whether a carrier traps itself."}, "notes": ["A starting distortion around a single atom was calculated for Ir and Sb, and for no other element.", "The values leave out spin–orbit coupling."], "caution": "The crystal's structure or ground state is in some doubt; see the notes after the results.", "structure": {"cell": {"a": 6.246, "b": 6.19, "c": 6.265, "beta": 112.44}, "sites": [["Ir", "4e", 0.2058, 0.0168, 0.2018], ["Sb", "4e", 0.3434, 0.623, 0.1372], ["P", "4e", 0.1487, 0.136, 0.8254]], "relaxed_in": "r²SCAN", "starting_structure": "a calculated one from the Alexandria database"}, "values": {"trapping_energy_eV": 0.0}, "ground_state": {"method": "r²SCAN", "program": "our DFT code", "energy_above_hull_meV_per_atom": 0, "magnetic_order": "none"}, "notes_on_the_results": {"notes": ["The supercell has 72 atoms, and its images lie 11.7 Å apart. In that cell, at one mean-value k-point, away from Γ, VASP relaxed five starting distortions with PBEsol, in which none bound the electron, and then the likeliest of them with r²SCAN. In r²SCAN, at that k-point, the undistorted cell's lowest empty orbital is 74% on Ir, 17% on P and 10% on Sb, counting only what lies within spheres about the atoms, which would miss much of it if it is s-like.", "No self-trapped electron was found. From the likeliest starting structure it spread too far to count as localised in both functionals, even when the forces that it exerts on the atoms were artificially increased. So the trapping energy is given as 0. A large polaron, wider than the cell, isn't ruled out.", "The remaining notes are on the crystal's structure and ground state.", "Without spin–orbit coupling, a narrow gap in r²SCAN of a compound of Sb, Te, Hg or Tl can be too wide as well as too narrow."]}, "run_times": {"this_property": ["Our DFT code, r²SCAN single point (12 atoms, 48 k-points): 11 s on 4 vCPUs (Intel Xeon).", "Our DFT code, r²SCAN DFPT Γ-point phonons, permittivity and Born charges with their ground state (12 atoms, 5×5×5 k-mesh, further k-points of its own for the field's response): 1.9 min on 16 vCPUs (AMD EPYC)."]}}